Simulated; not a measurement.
{"formula": "Rb2PBr5", "space_group": "I4mm", "property": "Bader charges", "method": {"name": "r²SCAN+rVV10, with Bader's analysis of the density", "program": "our DFT code", "known_error": "In our tests on over 100 crystals, our DFT code's and VASP's mean charges of an element differed by 0.01 e in the median, and by about 0.3 e at most, in perchlorates, where our DFT code's match a calculation with all the electrons."}, "notes": ["Sites are numbered by element in the order of the structure's list, and are given only where an element's atoms differ by 0.05 e or more.", "A Bader charge is not an oxidation state: in a salt it's usually smaller, and in an alloy it also counts how the atoms share the space.", "Our own script averages the atoms' charges, and gives any maximum of the density on a bond between two like atoms of a non-metal or metalloid to those atoms.", "The remaining notes are on the crystal's structure and ground state.", "The gap of a halide in r²SCAN+rVV10 is typically 25 to 35% too narrow, by our tests."], "structure": {"cell": {"a": 7.698, "c": 9.228}, "sites": [["Rb", "4b", 0, 0.5, 0], ["P", "2a", 0, 0, 0.2373], ["Br", "2a", 0, 0, 0.9942], ["Br", "8c", 0.2377, 0.2377, 0.25]], "relaxed_in": "r²SCAN+rVV10", "starting_structure": "a calculated one from the Alexandria database"}, "values": {"mean_charges_e": {"Rb": 0.86, "P": 0.87, "Br": -0.52}, "charges_of_unlike_sites_e": {"Br1": -0.34, "Br2": -0.56}, "mean_basin_volumes_Å3": {"Rb": 28.4, "P": 17.1, "Br": 37.3}}, "ground_state": {"method": "r²SCAN+rVV10", "program": "our DFT code", "energy_above_hull_meV_per_atom": 27, "magnetic_order": "none"}, "notes_on_the_results": {"notes": ["The basins leave out 5% of the cell, where the density is under 0.001 electrons per bohr³."]}, "run_times": {"this_property": ["Our DFT code, r²SCAN+rVV10 single point with Bader charges (8 atoms, 144 k-points): 33 s on 4 vCPUs (Intel Xeon)."]}}